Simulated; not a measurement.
{"material": "amorphous SiO₂/largely crystalline HfO₂ with an oxide layer of Th", "family": "dipole layers between amorphous silica and largely crystalline hafnia", "design": {"dopant": "Th", "codopant": null, "share": 50}, "added_cations_1e14_per_cm2": {"Th": 7.26}, "method": "Learned potentials made this structure. NEP89 quenched the two films, and PET-MAD relaxed them, and then, with every mass set to 25 u, melted the middle of the stack at 5000 K, held it at 3200 K for 4.5 ps, cooled it to 1400 K in 9 ps and then to 100 K, and relaxed it. r²SCAN at 500 eV (PAW, Γ point, dipole correction) then relaxed it for up to 12 steps, towards 0.12 eV/Å. Atoms tagged 0 stayed where the potentials put them, and those tagged 2 moved as one body. The undoped stacks' and crystalline oxides' values were calculated beforehand in the DFT code, with the same PAW files. A threshold shift is the vacuum step of a blank, which is the same stack with a layer of HfO₂, less this stack's.", "check_against_measurements": "This method missed its check: for six elements, differences between mean shifts were 0.32 V off, where 0.25 was allowed and predicting no change gives 0.44. That supports a large change's direction, and not its size. The other quantities are unchecked. No measured shift was compared for Th.", "limits": "There is no silicon channel, gate metal or fixed charge, and the layer was put at the interface by hand. The potentials have no explicit long-range electrostatics. PET-MAD's energies favour large dipoles more than r²SCAN's do, so it probably exaggerates differences between layers. The slab's free faces can set its gap. The melt's height is fixed by an assumed volume for each oxide, which the added thickness mostly repeats.", "note": "This is one small glass. Its step scatters from glass to glass by 0.6 to 1.2 V, depending on the layer, so only the mean of many is a prediction. A state's shares are as the DFT code divides it among the atoms, and another division would give other shares.", "zero_of_the_shifts": "The blank only adds HfO₂ to HfO₂, which should shift nothing, yet its vacuum step lies 0.26 ± 0.05 V from that of the stack with no layer, for an unknown cause. So the zero of these shifts is unsure by about that much, and those from the blank were mostly more negative than the measured ones.", "threshold_shift_of_all_cells_V": {"mean": -0.469, "standard_error": 0.066, "cells": 127, "mean_from_the_stack_with_no_layer": -0.197}, "r2SCAN": {"vacuum_step_hafnia_less_silica_eV": -0.541, "slab_gap_eV": 3.959, "highest_filled_state_shares": {"Si": 0.0, "O": 0.81, "Hf": 0.01, "Th": 0.18}, "lowest_empty_state_shares": {"Si": 0.02, "O": 0.49, "Hf": 0.16, "Th": 0.32}, "threshold_shift_V": -0.986, "largest_force_left_eV_per_angstrom": 0.437, "dopants": {"Th": {"effective_coordination_number": 5.38, "oxygen_bond_angstrom": 2.325, "share_of_its_oxygens_on_Si": 0.29, "share_of_its_oxygens_on_Hf": 0.58}}, "Si_O_Si_bridges": 44, "oxygens_on_one_Si": 8, "O_O_bonds": 0}, "structure_from_the_learned_potentials": {"cell_angstrom": [10.5, 10.5, 30.0], "elements": "Si Si O O Si O Si O Si Si O O O O O O Si O O Si O O Si O O O O O Si O O O O Si O O Si Si O O Si O Si Si O O Si Si O O O O O O Si O O O O O O O Si O O Si O Si Si O O Si O O O Hf Hf O Hf Hf O Hf Hf O O O O O O Hf O O O O O O O O O Hf Hf O O O Hf Hf O O O Hf O O O O Hf O Hf O O Hf Hf O Hf Hf Hf Hf O O O O O Hf O Hf O O O O O Hf O O O Hf O Th O O Th O O Th Th O Th O O O O Th O O Th O O O O Th", "tags": "101011110001111000100001101100000001100111100011101010011100011000010001112212221112122122111221222121121112122221211122121121211122221121211122111111111111111111111111", "positions_angstrom": [[10.213, 5.195, 10.994], [3.743, 7.962, 6.288], [9.958, 7.8, 13.058], [6.683, 7.696, 8.184], [0.838, 6.89, 13.235], [1.309, 7.885, 9.611], [6.352, 9.596, 12.146], [2.75, 5.675, 9.442], [7.82, 4.75, 7.342], [2.595, 2.684, 7.618], [5.491, 1.182, 6.455], [1.05, 2.047, 13.601], [6.882, 3.248, 11.712], [3.25, 0.45, 13.196], [6.138, 9.769, 10.507], [7.615, 5.301, 8.86], [2.109, 6.927, 8.598], [10.08, 1.79, 8.454], [5.917, 6.748, 10.554], [6.416, 6.373, 9.068], [4.412, 10.348, 8.417], [3.906, 3.559, 7.937], [4.159, 0.345, 6.881], [7.748, 5.386, 17.304], [5.42, 8.464, 12.853], [9.396, 4.462, 7.178], [4.453, 2.731, 12.638], [5.876, 0.527, 12.762], [6.806, 7.455, 6.572], [1.114, 6.364, 7.466], [6.284, 1.548, 8.951], [2.072, 2.208, 9.054], [2.573, 7.153, 5.436], [4.028, 4.717, 9.058], [5.128, 5.672, 8.405], [0.238, 3.953, 10.053], [10.163, 7.901, 9.642], [6.64, 1.864, 7.386], [7.368, 5.939, 6.316], [5.496, 5.155, 12.824], [10.452, 1.506, 12.566], [7.895, 9.37, 12.539], [9.457, 9.117, 12.304], [9.496, 8.738, 6.644], [3.752, 9.564, 5.988], [1.523, 3.654, 6.945], [4.422, 1.102, 12.346], [0.544, 2.392, 9.636], [4.548, 4.195, 10.52], [0.493, 5.216, 5.249], [3.016, 5.445, 13.33], [6.892, 3.44, 7.109], [9.007, 2.18, 12.756], [9.544, 8.254, 8.205], [1.056, 6.641, 5.874], [9.692, 6.418, 10.063], [9.734, 9.023, 10.712], [0.394, 1.547, 11.001], [3.296, 7.754, 7.853], [2.926, 1.389, 6.727], [8.011, 1.134, 6.988], [10.322, 10.383, 12.937], [5.41, 3.866, 11.881], [10.473, 7.84, 5.691], [5.292, 7.533, 5.956], [9.605, 1.288, 6.96], [10.063, 10.273, 6.579], [5.327, 0.402, 9.644], [0.107, 3.94, 6.24], [7.954, 8.522, 6.102], [10.096, 2.412, 5.852], [8.148, 3.56, 12.719], [5.08, 4.721, 18.733], [3.479, 1.228, 18.502], [1.972, 4.077, 22.934], [8.692, 0.576, 24.316], [9.835, 9.843, 17.523], [4.69, 7.582, 22.741], [3.445, 0.578, 24.326], [6.106, 2.327, 23.216], [4.902, 3.449, 15.408], [10.089, 7.631, 20.559], [6.514, 4.76, 15.627], [9.943, 4.08, 22.73], [0.785, 2.379, 21.022], [9.942, 0.579, 22.734], [4.741, 2.331, 24.692], [6.004, 9.086, 21.078], [4.691, 0.582, 22.738], [0.859, 5.828, 23.216], [3.438, 2.744, 20.627], [0.255, 8.71, 16.174], [0.118, 7.972, 18.611], [9.94, 7.579, 22.731], [1.971, 7.58, 22.936], [8.259, 7.219, 19.877], [9.989, 2.33, 24.69], [7.549, 9.329, 24.74], [7.548, 5.824, 24.745], [7.073, 9.286, 19.378], [6.106, 9.328, 23.218], [3.607, 9.384, 20.214], [9.462, 1.686, 18.836], [2.298, 2.328, 24.751], [3.412, 5.438, 17.605], [10.342, 0.638, 20.491], [7.05, 6.726, 15.118], [2.3, 9.329, 24.75], [8.92, 9.794, 19.923], [3.444, 7.578, 24.328], [7.221, 0.578, 22.924], [4.691, 4.085, 22.74], [1.971, 0.578, 22.938], [7.914, 9.16, 17.413], [0.858, 2.328, 23.22], [5.865, 2.224, 21.06], [8.45, 3.287, 18.134], [0.646, 5.921, 20.982], [9.99, 9.324, 24.69], [8.695, 7.574, 24.317], [6.96, 5.899, 19.104], [7.548, 2.326, 24.739], [4.44, 0.846, 20.323], [4.518, 7.525, 20.622], [0.857, 9.327, 23.219], [1.895, 4.222, 20.69], [7.221, 4.078, 22.926], [4.87, 6.043, 16.342], [7.626, 4.126, 19.708], [5.855, 7.716, 18.739], [7.218, 7.576, 22.932], [3.444, 4.078, 24.327], [9.99, 5.825, 24.687], [8.694, 4.075, 24.315], [5.923, 0.386, 18.934], [0.504, 5.999, 14.562], [4.741, 5.829, 24.702], [0.916, 0.099, 18.804], [2.298, 5.829, 24.747], [5.018, 4.031, 20.656], [2.052, 7.981, 13.306], [10.133, 4.051, 17.344], [4.743, 9.33, 24.697], [6.104, 5.826, 23.223], [0.672, 9.304, 21.109], [2.391, 8.818, 18.236], [0.167, 0.767, 16.328], [7.698, 4.008, 14.193], [2.808, 3.551, 14.305], [0.876, 5.878, 11.917], [4.296, 1.038, 10.727], [1.401, 2.279, 17.57], [4.182, 6.805, 12.089], [1.985, 6.768, 17.01], [10.437, 6.293, 16.609], [6.988, 2.882, 16.88], [2.067, 4.224, 18.768], [2.298, 4.192, 16.338], [2.788, 1.574, 15.821], [1.805, 10.157, 14.739], [5.907, 10.328, 15.718], [3.32, 9.315, 16.262], [5.952, 8.2, 16.09], [5.961, 5.96, 21.014], [9.051, 4.683, 11.975], [3.443, 5.452, 20.984], [3.387, 7.006, 19.021], [5.08, 1.498, 16.738]]}, "structure_after_r2SCAN": {"cell_angstrom": [10.5, 10.5, 30.0], "elements": "Si Si O O Si O Si O Si Si O O O O O O Si O O Si O O Si O O O O O Si O O O O Si O O Si Si O O Si O Si Si O O Si Si O O O O O O Si O O O O O O O Si O O Si O Si Si O O Si O O O Hf Hf O Hf Hf O Hf Hf O O O O O O Hf O O O O O O O O O Hf Hf O O O Hf Hf O O O Hf O O O O Hf O Hf O O Hf Hf O Hf Hf Hf Hf O O O O O Hf O Hf O O O O O Hf O O O Hf O Th O O Th O O Th Th O Th O O O O Th O O Th O O O O Th", "tags": "101011110001111000100001101100000001100111100011101010011100011000010001112212221112122122111221222121121112122221211122121121211122221121211122111111111111111111111111", "positions_angstrom": [[10.203, 5.156, 10.93], [3.743, 7.962, 6.288], [10.01, 7.75, 12.973], [6.683, 7.696, 8.184], [0.872, 6.816, 13.101], [1.291, 7.879, 9.598], [6.376, 9.568, 12.147], [2.754, 5.677, 9.429], [7.82, 4.75, 7.342], [2.595, 2.684, 7.618], [5.491, 1.182, 6.455], [0.919, 2.072, 13.528], [6.902, 3.289, 11.474], [3.281, 0.613, 13.162], [6.128, 9.741, 10.512], [7.615, 5.301, 8.86], [2.109, 6.927, 8.598], [10.08, 1.79, 8.454], [5.914, 6.757, 10.541], [6.416, 6.373, 9.068], [4.412, 10.348, 8.417], [3.906, 3.559, 7.937], [4.159, 0.345, 6.881], [7.95, 5.042, 17.098], [5.514, 8.439, 12.951], [9.396, 4.462, 7.178], [4.608, 2.762, 12.646], [5.926, 0.525, 12.712], [6.806, 7.455, 6.572], [1.114, 6.364, 7.466], [6.284, 1.548, 8.951], [2.072, 2.208, 9.054], [2.573, 7.153, 5.436], [4.028, 4.717, 9.058], [5.128, 5.672, 8.405], [0.224, 3.917, 9.998], [10.145, 7.867, 9.63], [6.64, 1.864, 7.386], [7.368, 5.939, 6.316], [5.604, 5.187, 12.789], [10.424, 1.434, 12.464], [7.912, 9.317, 12.572], [9.467, 9.066, 12.26], [9.496, 8.738, 6.644], [3.752, 9.564, 5.988], [1.523, 3.654, 6.945], [4.497, 1.154, 12.308], [0.554, 2.366, 9.621], [4.528, 4.21, 10.52], [0.493, 5.216, 5.249], [3.051, 5.252, 13.08], [6.892, 3.44, 7.109], [8.93, 2.011, 12.454], [9.544, 8.254, 8.205], [1.056, 6.641, 5.874], [9.655, 6.385, 10.021], [9.673, 9.001, 10.665], [0.483, 1.465, 10.944], [3.296, 7.754, 7.853], [2.926, 1.389, 6.727], [8.011, 1.134, 6.988], [10.346, 10.322, 12.863], [5.475, 3.918, 11.833], [10.473, 7.84, 5.691], [5.292, 7.533, 5.956], [9.605, 1.288, 6.96], [10.063, 10.273, 6.579], [5.341, 0.394, 9.638], [0.107, 3.94, 6.24], [7.954, 8.522, 6.102], [10.096, 2.412, 5.852], [8.146, 3.428, 12.54], [5.298, 4.567, 18.427], [3.648, 0.895, 18.32], [2.258, 3.837, 22.63], [8.978, 0.336, 24.012], [10.024, 9.548, 17.302], [4.977, 7.342, 22.436], [3.731, 0.338, 24.021], [6.392, 2.087, 22.911], [4.741, 3.536, 15.599], [10.39, 7.362, 20.277], [6.638, 4.596, 15.503], [10.229, 3.84, 22.426], [1.102, 2.117, 20.656], [10.228, 0.339, 22.43], [5.027, 2.091, 24.388], [6.299, 8.926, 20.799], [4.977, 0.342, 22.434], [1.145, 5.588, 22.912], [3.792, 2.54, 20.329], [0.505, 8.518, 15.929], [0.473, 7.666, 18.347], [10.226, 7.339, 22.427], [2.258, 7.34, 22.632], [8.594, 6.903, 19.577], [10.276, 2.09, 24.386], [7.836, 9.089, 24.436], [7.835, 5.584, 24.441], [7.281, 9.071, 19.075], [6.392, 9.088, 22.914], [3.866, 9.11, 19.998], [9.552, 1.47, 18.715], [2.585, 2.088, 24.447], [3.703, 5.244, 17.21], [10.533, 0.4, 20.244], [7.473, 6.393, 14.891], [2.586, 9.089, 24.446], [9.186, 9.486, 19.549], [3.73, 7.338, 24.023], [7.507, 0.338, 22.62], [4.977, 3.845, 22.436], [2.257, 0.338, 22.633], [8.124, 8.846, 17.101], [1.144, 2.088, 22.915], [6.177, 1.935, 20.773], [8.484, 2.998, 17.94], [0.965, 5.672, 20.698], [10.276, 9.084, 24.386], [8.981, 7.334, 24.013], [7.198, 5.731, 18.823], [7.834, 2.086, 24.435], [4.713, 0.588, 20.106], [4.76, 7.228, 20.325], [1.144, 9.087, 22.915], [2.287, 4.007, 20.407], [7.508, 3.838, 22.621], [5.191, 6.101, 16.07], [7.6, 3.845, 19.491], [6.095, 7.477, 18.562], [7.504, 7.336, 22.628], [3.73, 3.838, 24.022], [10.276, 5.585, 24.383], [8.98, 3.835, 24.011], [6.132, 0.16, 18.622], [0.564, 5.855, 14.351], [5.027, 5.589, 24.398], [1.076, -0.115, 18.528], [2.584, 5.589, 24.442], [5.426, 3.791, 20.33], [2.122, 7.867, 13.149], [10.249, 3.727, 17.288], [5.029, 9.09, 24.392], [6.39, 5.586, 22.919], [0.918, 9.07, 20.815], [2.693, 8.662, 18.026], [0.205, 0.569, 16.152], [7.63, 3.67, 14.028], [2.764, 3.397, 14.182], [0.906, 5.86, 11.758], [4.323, 1.068, 10.702], [1.417, 2.1, 17.49], [4.168, 6.76, 12.078], [2.382, 6.7, 16.638], [10.854, 5.954, 16.499], [7.042, 2.593, 16.663], [2.402, 4.03, 18.467], [2.105, 4.236, 16.075], [2.738, 1.554, 15.715], [1.824, 10.052, 14.639], [6.129, 10.198, 15.495], [3.438, 9.437, 16.055], [6.375, 8.05, 15.526], [6.267, 5.741, 20.741], [9.11, 4.603, 11.966], [3.783, 5.259, 20.713], [3.637, 6.755, 18.716], [5.108, 1.236, 16.546]]}, "run_times": ["melt and quench of 2 cells with the learned potential PET-MAD, 64 runs (168 atoms): 2,776 to 5,001 s each on 4 vCPUs (AMD EPYC, Intel Xeon).", "r²SCAN relaxation, 127 runs (168 atoms): 162 to 802 s each on 16 vCPUs (AMD EPYC, Intel Xeon).", "HSE06 single point, 4 runs (168 atoms): 509 to 933 s each on 16 vCPUs (AMD EPYC, Intel Xeon)."]}